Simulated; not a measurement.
{"series": "O K edges: oxygen vacancies in amorphous In–Ga–Zn oxide (In:Ga:Zn = 1:1:2)", "what_changes": "the site", "about": "These values are gathered from the members' own records, and the series may have further members that aren't given here. A pair of members is compared in the methods that have both. The methods disagree on it if two put it in opposite orders, each by more than any stated margin, and it's otherwise too close to tell if one is within that margin. Signs are counted likewise. A percentage is null where the mean size is within the margin. Agreement between methods doesn't show that they're right.", "quantities": [{"quantity": "the edge of the most changed O within 4 Å at charge +2, in eV", "methods_and_checks": ["Plane-wave PAW DFT in VASP 6.6.1, with the potentials In_d, Ga_d_GW, Zn, O and H, at 450 eV, in a periodic amorphous cell of about 72 metal atoms, made self-consistent at the one k-point (¼, ¼, ¼). Each run begins with a rough one in PBEsol, which in a charged cell gives a BRMIX warning, as it starts from neutral atoms. Every run is a single point at a structure that r²SCAN relaxed in our DFT code, in a cell that a learned potential had quenched. A defect's structure is a minimum from a search about one site. It needn't be the lowest there, nor its charge the stable one. The cell has one defect for about 100 O, and a uniform background cancels any charge. Its O are matched to the perfect film's by the least movement, which also names any vacant site, and a distance from the defect is from the nearest of that site and its H. The O K edge is the absorption of X-rays by one O's 1s electron, in the dipole approximation, as the mean of three polarisations. The cell is made self-consistent, without spin, with a whole 1s electron or half of one taken from that O and from the cell, in the meta-GGA r²SCAN or LAK. With that density held, the empty levels are found at four special k-points. A line's energy is its level, plus the cost in total energy of the whole hole in the same functional, plus one constant for each method, which puts crystalline ZnO's highest peak at 537.6 eV, the median of seven published spectra, which span 1.1 eV. Lines are Gaussians, 1 eV wide at half height, and there are no vibrations or excitations of a second electron. Everything is for 528 to 548 eV. The edge is where the cross-section first reaches 0.25 Mb, the mean energy is weighted by it, and a peak is a maximum that stands out by 3% of the highest. An initial-state shift is the depth of r²SCAN's 1s level with no hole, less the mean in the perfect cell. For that, the levels of the half of the atoms that lie furthest from the defect are aligned with the perfect cell's. The O is the hydroxyl's, or at a vacancy the one within 4 Å whose level the vacancy changes most, up or down. It's compared with the O at the same site of the perfect film. A film's spectrum would be the mean over all its O. The initial-state shifts aren't corrected for the charged defect's periodic images or background. In, Ga and Zn count as bonded to O within 2.65, 2.35 and 2.5 Å, and to H within 2.45, 2.2 and 2.25, and H to O within 1.3. At three sites in r²SCAN with a whole hole, a 3×3×3 mesh in place of the four k-points changed the cross-section by 1% on average, and moved the edge and peaks by at most 0.1 eV, though a faint peak can come or go. No larger cell was tried, and no second code has repeated a spectrum. Six measured peaks of crystalline β-Ga₂O₃, In₂O₃ and Mg(OH)₂ were compared with our nearest ones. On the scale that we had fixed beforehand, from the highest peaks of ZnO and MgO, r²SCAN's with a whole hole were 1.0 eV off on average, or 30% of the peaks' spacing, which misses our bar of 15%. That matched different peaks of MgO, so after seeing the spectra we set the scale here on ZnO alone. On it the miss is 0.5 eV (15%) with a whole hole in either functional, which is no fresh test. Half a hole does as well on the oxides, but gives no separate first peak in the hydroxide. The heights weren't checked, and we found no measured spectrum of a film like these or of a defect."], "members": [{"note": "Its form leaves a lasting rearrangement of the film.", "r²SCAN, whole hole": 530.92, "r²SCAN, half a hole": 530.66, "LAK, whole hole": 530.8}, {"note": "Its form leaves a lasting rearrangement of the film. Its form relaxes to another structure in HSE06.", "r²SCAN, whole hole": 532.76}, {"member": "cell 1, site 73, O 81 (InZn3)", "r²SCAN, whole hole": 531.71, "LAK, whole hole": 531.55}, {"member": "cell 1, site 81, O 147 (In2Zn2)", "r²SCAN, half a hole": 531.4, "LAK, whole hole": 531.28}, {"note": "Its form leaves a lasting rearrangement of the film.", "r²SCAN, whole hole": 531.18}, {"note": "Its form leaves a lasting rearrangement of the film.", "r²SCAN, whole hole": 532.04, "r²SCAN, half a hole": 531.81, "LAK, whole hole": 531.88}, {"note": "Its form leaves a lasting rearrangement of the film.", "r²SCAN, whole hole": 532.28, "r²SCAN, half a hole": 532.2, "LAK, whole hole": 532.21}, {"note": "Its form leaves a lasting rearrangement of the film.", "r²SCAN, whole hole": 531.32, "r²SCAN, half a hole": 531.12, "LAK, whole hole": 531.22}, {"note": "Its form leaves a lasting rearrangement of the film. Its form lies over another that a wider search found at its site.", "r²SCAN, whole hole": 531.71, "r²SCAN, half a hole": 531.52, "LAK, whole hole": 531.59}, {"r²SCAN, half a hole": 532.28, "LAK, whole hole": 532.26}, {"note": "Its form leaves a lasting rearrangement of the film.", "r²SCAN, half a hole": 531.58, "LAK, whole hole": 531.7}, {"note": "Its form leaves a lasting rearrangement of the film.", "r²SCAN, whole hole": 532.05, "r²SCAN, half a hole": 531.96, "LAK, whole hole": 532.0}, {"member": "cell 3, site 87, O 86 (In2GaZn)", "r²SCAN, whole hole": 532.1, "r²SCAN, half a hole": 532.05, "LAK, whole hole": 531.9}, {"member": "cell 4, site 107, O 142 (GaZn3)", "note": "Its form leaves a lasting rearrangement of the film.", "r²SCAN, whole hole": 532.63, "LAK, whole hole": 532.47}, {"member": "cell 4, site 136, O 160 (InZn2)", "note": "Its form leaves a lasting rearrangement of the film.", "r²SCAN, whole hole": 531.17, "r²SCAN, half a hole": 530.98, "LAK, whole hole": 531.12}, {"member": "cell 4, site 85, O 141 (GaZn2)", "r²SCAN, whole hole": 531.95, "r²SCAN, half a hole": 531.86, "LAK, whole hole": 531.74}, {"member": "cell 5, site 118, O 128 (InGaZn)", "r²SCAN, whole hole": 530.62, "r²SCAN, half a hole": 530.68, "LAK, whole hole": 530.37}, {"member": "cell 5, site 159, O 87 (GaZn2)", "r²SCAN, whole hole": 532.18, "r²SCAN, half a hole": 532.08, "LAK, whole hole": 532.08}, {"member": "cell 5, site 79, O 138 (In3Zn)", "r²SCAN, whole hole": 531.12, "r²SCAN, half a hole": 530.77, "LAK, whole hole": 531.17}, {"member": "cell 5, site 81, O 150 (GaZn3)", "r²SCAN, whole hole": 531.95}, {"member": "cell 6, site 116, O 154 (In2Zn)", "r²SCAN, whole hole": 531.01, "r²SCAN, half a hole": 530.92, "LAK, whole hole": 530.88}, {"note": "Its form leaves a lasting rearrangement of the film.", "r²SCAN, whole hole": 532.53, "r²SCAN, half a hole": 532.44, "LAK, whole hole": 532.42}, {"note": "Its form leaves a lasting rearrangement of the film.", "r²SCAN, whole hole": 531.57, "r²SCAN, half a hole": 531.34, "LAK, whole hole": 531.51}, {"note": "Its form leaves a lasting rearrangement of the film.", "r²SCAN, whole hole": 532.33, "LAK, whole hole": 532.24}, {"member": "cell 7, site 108, O 85 (InZn3)", "r²SCAN, whole hole": 531.76, "LAK, whole hole": 531.45}, {"member": "cell 7, site 125, O 99 (InGaZn)", "r²SCAN, whole hole": 531.94, "r²SCAN, half a hole": 531.87}, {"member": "cell 7, site 139, O 78 (GaZn3)", "r²SCAN, whole hole": 532.22, "r²SCAN, half a hole": 532.07, "LAK, whole hole": 532.0}, {"note": "Its form leaves a lasting rearrangement of the film. Its form lies over another that a wider search found at its site."}, {"note": "Its form lies over another that a wider search found at its site.", "r²SCAN, whole hole": 531.17, "r²SCAN, half a hole": 530.92, "LAK, whole hole": 531.05}, {"note": "Its form leaves a lasting rearrangement of the film. Its form lies over another that a wider search found at its site."}, {"note": "Its form lies over another that a wider search found at its site."}, {"note": "Its form lies over another that a wider search found at its site.", "r²SCAN, half a hole": 531.56, "LAK, whole hole": 531.57}, {"note": "Its form leaves a lasting rearrangement of the film.", "r²SCAN, whole hole": 532.05, "r²SCAN, half a hole": 531.9}, {"member": "cell 8, site 79, O 91 (InGaZn)", "note": "Its form leaves a lasting rearrangement of the film.", "r²SCAN, whole hole": 531.88, "r²SCAN, half a hole": 531.87, "LAK, whole hole": 531.86}]}, {"quantity": "the mean energy of the most changed O within 4 Å at charge +2, in eV", "methods_and_checks": ["Plane-wave PAW DFT in VASP 6.6.1, with the potentials In_d, Ga_d_GW, Zn, O and H, at 450 eV, in a periodic amorphous cell of about 72 metal atoms, made self-consistent at the one k-point (¼, ¼, ¼). Each run begins with a rough one in PBEsol, which in a charged cell gives a BRMIX warning, as it starts from neutral atoms. Every run is a single point at a structure that r²SCAN relaxed in our DFT code, in a cell that a learned potential had quenched. A defect's structure is a minimum from a search about one site. It needn't be the lowest there, nor its charge the stable one. The cell has one defect for about 100 O, and a uniform background cancels any charge. Its O are matched to the perfect film's by the least movement, which also names any vacant site, and a distance from the defect is from the nearest of that site and its H. The O K edge is the absorption of X-rays by one O's 1s electron, in the dipole approximation, as the mean of three polarisations. The cell is made self-consistent, without spin, with a whole 1s electron or half of one taken from that O and from the cell, in the meta-GGA r²SCAN or LAK. With that density held, the empty levels are found at four special k-points. A line's energy is its level, plus the cost in total energy of the whole hole in the same functional, plus one constant for each method, which puts crystalline ZnO's highest peak at 537.6 eV, the median of seven published spectra, which span 1.1 eV. Lines are Gaussians, 1 eV wide at half height, and there are no vibrations or excitations of a second electron. Everything is for 528 to 548 eV. The edge is where the cross-section first reaches 0.25 Mb, the mean energy is weighted by it, and a peak is a maximum that stands out by 3% of the highest. An initial-state shift is the depth of r²SCAN's 1s level with no hole, less the mean in the perfect cell. For that, the levels of the half of the atoms that lie furthest from the defect are aligned with the perfect cell's. The O is the hydroxyl's, or at a vacancy the one within 4 Å whose level the vacancy changes most, up or down. It's compared with the O at the same site of the perfect film. A film's spectrum would be the mean over all its O. The initial-state shifts aren't corrected for the charged defect's periodic images or background. In, Ga and Zn count as bonded to O within 2.65, 2.35 and 2.5 Å, and to H within 2.45, 2.2 and 2.25, and H to O within 1.3. At three sites in r²SCAN with a whole hole, a 3×3×3 mesh in place of the four k-points changed the cross-section by 1% on average, and moved the edge and peaks by at most 0.1 eV, though a faint peak can come or go. No larger cell was tried, and no second code has repeated a spectrum. Six measured peaks of crystalline β-Ga₂O₃, In₂O₃ and Mg(OH)₂ were compared with our nearest ones. On the scale that we had fixed beforehand, from the highest peaks of ZnO and MgO, r²SCAN's with a whole hole were 1.0 eV off on average, or 30% of the peaks' spacing, which misses our bar of 15%. That matched different peaks of MgO, so after seeing the spectra we set the scale here on ZnO alone. On it the miss is 0.5 eV (15%) with a whole hole in either functional, which is no fresh test. Half a hole does as well on the oxides, but gives no separate first peak in the hydroxide. The heights weren't checked, and we found no measured spectrum of a film like these or of a defect."], "members": [{"note": "Its form leaves a lasting rearrangement of the film.", "r²SCAN, whole hole": 538.04, "r²SCAN, half a hole": 538.19, "LAK, whole hole": 537.97}, {"note": "Its form leaves a lasting rearrangement of the film. Its form relaxes to another structure in HSE06.", "r²SCAN, half a hole": 538.95, "LAK, whole hole": 538.54}, {"member": "cell 1, site 73, O 81 (InZn3)", "r²SCAN, whole hole": 538.72, "LAK, whole hole": 538.63}, {"member": "cell 1, site 81, O 147 (In2Zn2)", "r²SCAN, whole hole": 538.53, "r²SCAN, half a hole": 538.66, "LAK, whole hole": 538.45}, {"note": "Its form leaves a lasting rearrangement of the film.", "r²SCAN, whole hole": 538.42, "LAK, whole hole": 538.36}, {"note": "Its form leaves a lasting rearrangement of the film.", "r²SCAN, whole hole": 538.75, "r²SCAN, half a hole": 539.05, "LAK, whole hole": 538.7}, {"note": "Its form leaves a lasting rearrangement of the film.", "r²SCAN, whole hole": 538.51, "r²SCAN, half a hole": 538.88, "LAK, whole hole": 538.49}, {"note": "Its form leaves a lasting rearrangement of the film.", "r²SCAN, whole hole": 538.12, "r²SCAN, half a hole": 538.18, "LAK, whole hole": 538.08}, {"note": "Its form leaves a lasting rearrangement of the film. Its form lies over another that a wider search found at its site.", "r²SCAN, half a hole": 538.48, "LAK, whole hole": 538.27}, {"r²SCAN, whole hole": 538.99, "r²SCAN, half a hole": 539.37, "LAK, whole hole": 538.97}, {"note": "Its form leaves a lasting rearrangement of the film.", "r²SCAN, half a hole": 538.51, "LAK, whole hole": 538.26}, {"note": "Its form leaves a lasting rearrangement of the film.", "r²SCAN, whole hole": 538.53, "r²SCAN, half a hole": 538.75, "LAK, whole hole": 538.5}, {"member": "cell 3, site 87, O 86 (In2GaZn)", "r²SCAN, half a hole": 538.48, "LAK, whole hole": 538.26}, {"member": "cell 4, site 107, O 142 (GaZn3)", "note": "Its form leaves a lasting rearrangement of the film.", "r²SCAN, whole hole": 538.38, "LAK, whole hole": 538.31}, {"member": "cell 4, site 136, O 160 (InZn2)", "note": "Its form leaves a lasting rearrangement of the film.", "r²SCAN, half a hole": 538.46, "LAK, whole hole": 538.24}, {"member": "cell 4, site 85, O 141 (GaZn2)", "r²SCAN, half a hole": 539.17, "LAK, whole hole": 538.82}, {"member": "cell 5, site 118, O 128 (InGaZn)", "r²SCAN, whole hole": 538.38, "r²SCAN, half a hole": 538.61}, {"member": "cell 5, site 159, O 87 (GaZn2)", "r²SCAN, whole hole": 538.66, "r²SCAN, half a hole": 538.94}, {"member": "cell 5, site 79, O 138 (In3Zn)", "r²SCAN, whole hole": 538.23, "r²SCAN, half a hole": 538.36, "LAK, whole hole": 538.2}, {"member": "cell 5, site 81, O 150 (GaZn3)", "r²SCAN, whole hole": 538.53, "r²SCAN, half a hole": 538.82, "LAK, whole hole": 538.47}, {"member": "cell 6, site 116, O 154 (In2Zn)", "r²SCAN, whole hole": 538.23, "r²SCAN, half a hole": 538.28}, {"note": "Its form leaves a lasting rearrangement of the film.", "r²SCAN, whole hole": 538.49, "r²SCAN, half a hole": 538.85, "LAK, whole hole": 538.43}, {"note": "Its form leaves a lasting rearrangement of the film.", "r²SCAN, whole hole": 538.55, "r²SCAN, half a hole": 538.7, "LAK, whole hole": 538.54}, {"note": "Its form leaves a lasting rearrangement of the film.", "LAK, whole hole": 538.27}, {"member": "cell 7, site 108, O 85 (InZn3)", "r²SCAN, whole hole": 538.87, "LAK, whole hole": 538.76}, {"member": "cell 7, site 125, O 99 (InGaZn)", "r²SCAN, half a hole": 539.06, "LAK, whole hole": 538.69}, {"member": "cell 7, site 139, O 78 (GaZn3)", "r²SCAN, whole hole": 538.59, "r²SCAN, half a hole": 538.93, "LAK, whole hole": 538.5}, {"note": "Its form leaves a lasting rearrangement of the film. Its form lies over another that a wider search found at its site."}, {"note": "Its form lies over another that a wider search found at its site.", "r²SCAN, whole hole": 538.6, "r²SCAN, half a hole": 538.65, "LAK, whole hole": 538.52}, {"note": "Its form leaves a lasting rearrangement of the film. Its form lies over another that a wider search found at its site."}, {"note": "Its form lies over another that a wider search found at its site."}, {"note": "Its form lies over another that a wider search found at its site.", "r²SCAN, whole hole": 538.11, "r²SCAN, half a hole": 538.17, "LAK, whole hole": 538.01}, {"note": "Its form leaves a lasting rearrangement of the film.", "r²SCAN, half a hole": 539.03}, {"member": "cell 8, site 79, O 91 (InGaZn)", "note": "Its form leaves a lasting rearrangement of the film.", "r²SCAN, whole hole": 538.45, "LAK, whole hole": 538.38}]}, {"quantity": "the change from the perfect film in the edge of the most changed O within 4 Å at charge +2, in eV", "methods_and_checks": ["Plane-wave PAW DFT in VASP 6.6.1, with the potentials In_d, Ga_d_GW, Zn, O and H, at 450 eV, in a periodic amorphous cell of about 72 metal atoms, made self-consistent at the one k-point (¼, ¼, ¼). Each run begins with a rough one in PBEsol, which in a charged cell gives a BRMIX warning, as it starts from neutral atoms. Every run is a single point at a structure that r²SCAN relaxed in our DFT code, in a cell that a learned potential had quenched. A defect's structure is a minimum from a search about one site. It needn't be the lowest there, nor its charge the stable one. The cell has one defect for about 100 O, and a uniform background cancels any charge. Its O are matched to the perfect film's by the least movement, which also names any vacant site, and a distance from the defect is from the nearest of that site and its H. The O K edge is the absorption of X-rays by one O's 1s electron, in the dipole approximation, as the mean of three polarisations. The cell is made self-consistent, without spin, with a whole 1s electron or half of one taken from that O and from the cell, in the meta-GGA r²SCAN or LAK. With that density held, the empty levels are found at four special k-points. A line's energy is its level, plus the cost in total energy of the whole hole in the same functional, plus one constant for each method, which puts crystalline ZnO's highest peak at 537.6 eV, the median of seven published spectra, which span 1.1 eV. Lines are Gaussians, 1 eV wide at half height, and there are no vibrations or excitations of a second electron. Everything is for 528 to 548 eV. The edge is where the cross-section first reaches 0.25 Mb, the mean energy is weighted by it, and a peak is a maximum that stands out by 3% of the highest. An initial-state shift is the depth of r²SCAN's 1s level with no hole, less the mean in the perfect cell. For that, the levels of the half of the atoms that lie furthest from the defect are aligned with the perfect cell's. The O is the hydroxyl's, or at a vacancy the one within 4 Å whose level the vacancy changes most, up or down. It's compared with the O at the same site of the perfect film. A film's spectrum would be the mean over all its O. The initial-state shifts aren't corrected for the charged defect's periodic images or background. In, Ga and Zn count as bonded to O within 2.65, 2.35 and 2.5 Å, and to H within 2.45, 2.2 and 2.25, and H to O within 1.3. At three sites in r²SCAN with a whole hole, a 3×3×3 mesh in place of the four k-points changed the cross-section by 1% on average, and moved the edge and peaks by at most 0.1 eV, though a faint peak can come or go. No larger cell was tried, and no second code has repeated a spectrum. Six measured peaks of crystalline β-Ga₂O₃, In₂O₃ and Mg(OH)₂ were compared with our nearest ones. On the scale that we had fixed beforehand, from the highest peaks of ZnO and MgO, r²SCAN's with a whole hole were 1.0 eV off on average, or 30% of the peaks' spacing, which misses our bar of 15%. That matched different peaks of MgO, so after seeing the spectra we set the scale here on ZnO alone. On it the miss is 0.5 eV (15%) with a whole hole in either functional, which is no fresh test. Half a hole does as well on the oxides, but gives no separate first peak in the hydroxide. The heights weren't checked, and we found no measured spectrum of a film like these or of a defect."], "members": [{"note": "Its form leaves a lasting rearrangement of the film.", "r²SCAN, whole hole": -0.14, "r²SCAN, half a hole": -0.14, "LAK, whole hole": -0.17}, {"note": "Its form leaves a lasting rearrangement of the film. Its form relaxes to another structure in HSE06.", "r²SCAN, whole hole": 0.91, "r²SCAN, half a hole": 0.87, "LAK, whole hole": 0.98}, {"member": "cell 1, site 73, O 81 (InZn3)", "r²SCAN, whole hole": -0.2, "r²SCAN, half a hole": -0.24}, {"member": "cell 1, site 81, O 147 (In2Zn2)", "r²SCAN, whole hole": 0.3, "LAK, whole hole": 0.08}, {"note": "Its form leaves a lasting rearrangement of the film.", "r²SCAN, whole hole": -1.05, "r²SCAN, half a hole": -0.78, "LAK, whole hole": -1.12}, {"note": "Its form leaves a lasting rearrangement of the film.", "r²SCAN, half a hole": -0.29, "LAK, whole hole": -0.2}, {"note": "Its form leaves a lasting rearrangement of the film.", "r²SCAN, whole hole": -0.26, "r²SCAN, half a hole": -0.24, "LAK, whole hole": -0.24}, {"note": "Its form leaves a lasting rearrangement of the film.", "r²SCAN, whole hole": -0.01, "r²SCAN, half a hole": 0.01, "LAK, whole hole": -0.08}, {"note": "Its form leaves a lasting rearrangement of the film. Its form lies over another that a wider search found at its site.", "r²SCAN, whole hole": -0.43, "r²SCAN, half a hole": -0.74, "LAK, whole hole": -0.5}, {"r²SCAN, whole hole": 0.04, "r²SCAN, half a hole": -0.05, "LAK, whole hole": -0.03}, {"note": "Its form leaves a lasting rearrangement of the film.", "r²SCAN, whole hole": -0.37, "r²SCAN, half a hole": -0.64, "LAK, whole hole": -0.42}, {"note": "Its form leaves a lasting rearrangement of the film.", "r²SCAN, whole hole": 0.04, "r²SCAN, half a hole": 0.12, "LAK, whole hole": 0.01}, {"member": "cell 3, site 87, O 86 (In2GaZn)", "r²SCAN, whole hole": 0.3, "LAK, whole hole": 0.16}, {"member": "cell 4, site 107, O 142 (GaZn3)", "note": "Its form leaves a lasting rearrangement of the film.", "r²SCAN, half a hole": 0.34, "LAK, whole hole": 0.27}, {"member": "cell 4, site 136, O 160 (InZn2)", "note": "Its form leaves a lasting rearrangement of the film.", "r²SCAN, whole hole": -0.64, "r²SCAN, half a hole": -0.68}, {"member": "cell 4, site 85, O 141 (GaZn2)", "r²SCAN, whole hole": -0.41, "r²SCAN, half a hole": -0.55, "LAK, whole hole": -0.54}, {"member": "cell 5, site 118, O 128 (InGaZn)", "r²SCAN, whole hole": -1.32, "r²SCAN, half a hole": -1.12, "LAK, whole hole": -1.41}, {"member": "cell 5, site 159, O 87 (GaZn2)", "r²SCAN, whole hole": -0.57, "r²SCAN, half a hole": -0.68, "LAK, whole hole": -0.55}, {"member": "cell 5, site 79, O 138 (In3Zn)", "r²SCAN, whole hole": -0.49, "LAK, whole hole": -0.44}, {"member": "cell 5, site 81, O 150 (GaZn3)", "r²SCAN, whole hole": -0.17, "r²SCAN, half a hole": -0.24, "LAK, whole hole": -0.27}, {"member": "cell 6, site 116, O 154 (In2Zn)", "r²SCAN, whole hole": -1.04, "r²SCAN, half a hole": -0.99, "LAK, whole hole": -1.0}, {"note": "Its form leaves a lasting rearrangement of the film.", "r²SCAN, whole hole": -0.1, "r²SCAN, half a hole": -0.09}, {"note": "Its form leaves a lasting rearrangement of the film.", "r²SCAN, whole hole": -0.69, "r²SCAN, half a hole": -0.86, "LAK, whole hole": -0.72}, {"note": "Its form leaves a lasting rearrangement of the film.", "r²SCAN, whole hole": 0.44, "r²SCAN, half a hole": 0.38, "LAK, whole hole": 0.44}, {"member": "cell 7, site 108, O 85 (InZn3)", "r²SCAN, whole hole": -0.51, "r²SCAN, half a hole": -0.54}, {"member": "cell 7, site 125, O 99 (InGaZn)", "r²SCAN, whole hole": -0.16, "r²SCAN, half a hole": -0.04, "LAK, whole hole": -0.26}, {"member": "cell 7, site 139, O 78 (GaZn3)", "r²SCAN, whole hole": -0.07, "r²SCAN, half a hole": -0.26, "LAK, whole hole": -0.14}, {"note": "Its form leaves a lasting rearrangement of the film. Its form lies over another that a wider search found at its site.", "r²SCAN, whole hole": -0.09}, {"note": "Its form lies over another that a wider search found at its site.", "r²SCAN, whole hole": -0.39, "r²SCAN, half a hole": -0.59, "LAK, whole hole": -0.36}, {"note": "Its form leaves a lasting rearrangement of the film. Its form lies over another that a wider search found at its site.", "r²SCAN, whole hole": 0.08, "r²SCAN, half a hole": 0.04, "LAK, whole hole": 0.01}, {"note": "Its form lies over another that a wider search found at its site.", "r²SCAN, whole hole": 0.0, "r²SCAN, half a hole": 0.04, "LAK, whole hole": -0.1}, {"note": "Its form lies over another that a wider search found at its site.", "r²SCAN, whole hole": -0.06, "r²SCAN, half a hole": -0.08, "LAK, whole hole": -0.13}, {"note": "Its form leaves a lasting rearrangement of the film.", "r²SCAN, whole hole": 0.3, "r²SCAN, half a hole": 0.31, "LAK, whole hole": 0.17}, {"member": "cell 8, site 79, O 91 (InGaZn)", "note": "Its form leaves a lasting rearrangement of the film.", "r²SCAN, whole hole": -0.04, "r²SCAN, half a hole": -0.05, "LAK, whole hole": 0.02}]}, {"quantity": "the change from the perfect film in the mean energy of the most changed O within 4 Å at charge +2, in eV", "methods_and_checks": ["Plane-wave PAW DFT in VASP 6.6.1, with the potentials In_d, Ga_d_GW, Zn, O and H, at 450 eV, in a periodic amorphous cell of about 72 metal atoms, made self-consistent at the one k-point (¼, ¼, ¼). Each run begins with a rough one in PBEsol, which in a charged cell gives a BRMIX warning, as it starts from neutral atoms. Every run is a single point at a structure that r²SCAN relaxed in our DFT code, in a cell that a learned potential had quenched. A defect's structure is a minimum from a search about one site. It needn't be the lowest there, nor its charge the stable one. The cell has one defect for about 100 O, and a uniform background cancels any charge. Its O are matched to the perfect film's by the least movement, which also names any vacant site, and a distance from the defect is from the nearest of that site and its H. The O K edge is the absorption of X-rays by one O's 1s electron, in the dipole approximation, as the mean of three polarisations. The cell is made self-consistent, without spin, with a whole 1s electron or half of one taken from that O and from the cell, in the meta-GGA r²SCAN or LAK. With that density held, the empty levels are found at four special k-points. A line's energy is its level, plus the cost in total energy of the whole hole in the same functional, plus one constant for each method, which puts crystalline ZnO's highest peak at 537.6 eV, the median of seven published spectra, which span 1.1 eV. Lines are Gaussians, 1 eV wide at half height, and there are no vibrations or excitations of a second electron. Everything is for 528 to 548 eV. The edge is where the cross-section first reaches 0.25 Mb, the mean energy is weighted by it, and a peak is a maximum that stands out by 3% of the highest. An initial-state shift is the depth of r²SCAN's 1s level with no hole, less the mean in the perfect cell. For that, the levels of the half of the atoms that lie furthest from the defect are aligned with the perfect cell's. The O is the hydroxyl's, or at a vacancy the one within 4 Å whose level the vacancy changes most, up or down. It's compared with the O at the same site of the perfect film. A film's spectrum would be the mean over all its O. The initial-state shifts aren't corrected for the charged defect's periodic images or background. In, Ga and Zn count as bonded to O within 2.65, 2.35 and 2.5 Å, and to H within 2.45, 2.2 and 2.25, and H to O within 1.3. At three sites in r²SCAN with a whole hole, a 3×3×3 mesh in place of the four k-points changed the cross-section by 1% on average, and moved the edge and peaks by at most 0.1 eV, though a faint peak can come or go. No larger cell was tried, and no second code has repeated a spectrum. Six measured peaks of crystalline β-Ga₂O₃, In₂O₃ and Mg(OH)₂ were compared with our nearest ones. On the scale that we had fixed beforehand, from the highest peaks of ZnO and MgO, r²SCAN's with a whole hole were 1.0 eV off on average, or 30% of the peaks' spacing, which misses our bar of 15%. That matched different peaks of MgO, so after seeing the spectra we set the scale here on ZnO alone. On it the miss is 0.5 eV (15%) with a whole hole in either functional, which is no fresh test. Half a hole does as well on the oxides, but gives no separate first peak in the hydroxide. The heights weren't checked, and we found no measured spectrum of a film like these or of a defect."], "members": [{"note": "Its form leaves a lasting rearrangement of the film.", "r²SCAN, half a hole": -0.16, "LAK, whole hole": -0.24}, {"note": "Its form leaves a lasting rearrangement of the film. Its form relaxes to another structure in HSE06.", "r²SCAN, whole hole": -0.05, "r²SCAN, half a hole": 0.06, "LAK, whole hole": -0.04}, {"member": "cell 1, site 73, O 81 (InZn3)", "r²SCAN, whole hole": -0.05, "r²SCAN, half a hole": -0.1, "LAK, whole hole": -0.07}, {"member": "cell 1, site 81, O 147 (In2Zn2)", "r²SCAN, whole hole": -0.02, "r²SCAN, half a hole": 0.0, "LAK, whole hole": -0.03}, {"note": "Its form leaves a lasting rearrangement of the film.", "r²SCAN, whole hole": -0.14, "r²SCAN, half a hole": -0.27, "LAK, whole hole": -0.13}, {"note": "Its form leaves a lasting rearrangement of the film.", "r²SCAN, whole hole": 0.32, "r²SCAN, half a hole": 0.2, "LAK, whole hole": 0.36}, {"note": "Its form leaves a lasting rearrangement of the film."}, {"note": "Its form leaves a lasting rearrangement of the film.", "r²SCAN, whole hole": 0.0, "LAK, whole hole": -0.02}, {"note": "Its form leaves a lasting rearrangement of the film. Its form lies over another that a wider search found at its site.", "r²SCAN, whole hole": -0.03, "LAK, whole hole": -0.04}, {"r²SCAN, whole hole": 0.57, "r²SCAN, half a hole": 0.64, "LAK, whole hole": 0.6}, {"note": "Its form leaves a lasting rearrangement of the film.", "r²SCAN, half a hole": -0.01, "LAK, whole hole": 0.09}, {"note": "Its form leaves a lasting rearrangement of the film.", "LAK, whole hole": -0.17}, {"member": "cell 3, site 87, O 86 (In2GaZn)"}, {"member": "cell 4, site 107, O 142 (GaZn3)", "note": "Its form leaves a lasting rearrangement of the film."}, {"member": "cell 4, site 136, O 160 (InZn2)", "note": "Its form leaves a lasting rearrangement of the film.", "r²SCAN, whole hole": -0.18}, {"member": "cell 4, site 85, O 141 (GaZn2)", "r²SCAN, half a hole": 0.14, "LAK, whole hole": 0.17}, {"member": "cell 5, site 118, O 128 (InGaZn)", "r²SCAN, half a hole": -0.31}, {"member": "cell 5, site 159, O 87 (GaZn2)", "r²SCAN, whole hole": 0.2, "r²SCAN, half a hole": 0.17, "LAK, whole hole": 0.2}, {"member": "cell 5, site 79, O 138 (In3Zn)", "r²SCAN, whole hole": 0.07, "r²SCAN, half a hole": -0.01, "LAK, whole hole": 0.05}, {"member": "cell 5, site 81, O 150 (GaZn3)", "r²SCAN, whole hole": -0.07, "LAK, whole hole": -0.06}, {"member": "cell 6, site 116, O 154 (In2Zn)", "r²SCAN, whole hole": -0.02, "r²SCAN, half a hole": -0.26, "LAK, whole hole": -0.02}, {"note": "Its form leaves a lasting rearrangement of the film.", "LAK, whole hole": -0.24}, {"note": "Its form leaves a lasting rearrangement of the film.", "r²SCAN, whole hole": -0.3, "r²SCAN, half a hole": -0.47, "LAK, whole hole": -0.29}, {"note": "Its form leaves a lasting rearrangement of the film.", "r²SCAN, half a hole": -0.73}, {"member": "cell 7, site 108, O 85 (InZn3)", "r²SCAN, whole hole": 0.13, "r²SCAN, half a hole": 0.06}, {"member": "cell 7, site 125, O 99 (InGaZn)", "r²SCAN, whole hole": 0.57, "LAK, whole hole": 0.52}, {"member": "cell 7, site 139, O 78 (GaZn3)", "r²SCAN, whole hole": -0.27, "LAK, whole hole": -0.31}, {"note": "Its form leaves a lasting rearrangement of the film. Its form lies over another that a wider search found at its site.", "r²SCAN, whole hole": 0.01, "r²SCAN, half a hole": -0.04, "LAK, whole hole": -0.02}, {"note": "Its form lies over another that a wider search found at its site.", "r²SCAN, whole hole": -0.02, "LAK, whole hole": -0.02}, {"note": "Its form leaves a lasting rearrangement of the film. Its form lies over another that a wider search found at its site."}, {"note": "Its form lies over another that a wider search found at its site.", "r²SCAN, whole hole": 0.06, "r²SCAN, half a hole": -0.05, "LAK, whole hole": 0.07}, {"note": "Its form lies over another that a wider search found at its site.", "r²SCAN, whole hole": -0.17}, {"note": "Its form leaves a lasting rearrangement of the film.", "r²SCAN, whole hole": 0.2, "LAK, whole hole": 0.17}, {"member": "cell 8, site 79, O 91 (InGaZn)", "note": "Its form leaves a lasting rearrangement of the film.", "r²SCAN, half a hole": -0.18, "LAK, whole hole": -0.13}]}, {"quantity": "the edge of the most changed O within 4 Å at charge 0, in eV", "methods_and_checks": ["Plane-wave PAW DFT in VASP 6.6.1, with the potentials In_d, Ga_d_GW, Zn, O and H, at 450 eV, in a periodic amorphous cell of about 72 metal atoms, made self-consistent at the one k-point (¼, ¼, ¼). Each run begins with a rough one in PBEsol, which in a charged cell gives a BRMIX warning, as it starts from neutral atoms. Every run is a single point at a structure that r²SCAN relaxed in our DFT code, in a cell that a learned potential had quenched. A defect's structure is a minimum from a search about one site. It needn't be the lowest there, nor its charge the stable one. The cell has one defect for about 100 O, and a uniform background cancels any charge. Its O are matched to the perfect film's by the least movement, which also names any vacant site, and a distance from the defect is from the nearest of that site and its H. The O K edge is the absorption of X-rays by one O's 1s electron, in the dipole approximation, as the mean of three polarisations. The cell is made self-consistent, without spin, with a whole 1s electron or half of one taken from that O and from the cell, in the meta-GGA r²SCAN or LAK. With that density held, the empty levels are found at four special k-points. A line's energy is its level, plus the cost in total energy of the whole hole in the same functional, plus one constant for each method, which puts crystalline ZnO's highest peak at 537.6 eV, the median of seven published spectra, which span 1.1 eV. Lines are Gaussians, 1 eV wide at half height, and there are no vibrations or excitations of a second electron. Everything is for 528 to 548 eV. The edge is where the cross-section first reaches 0.25 Mb, the mean energy is weighted by it, and a peak is a maximum that stands out by 3% of the highest. An initial-state shift is the depth of r²SCAN's 1s level with no hole, less the mean in the perfect cell. For that, the levels of the half of the atoms that lie furthest from the defect are aligned with the perfect cell's. The O is the hydroxyl's, or at a vacancy the one within 4 Å whose level the vacancy changes most, up or down. It's compared with the O at the same site of the perfect film. A film's spectrum would be the mean over all its O. In, Ga and Zn count as bonded to O within 2.65, 2.35 and 2.5 Å, and to H within 2.45, 2.2 and 2.25, and H to O within 1.3. At three sites in r²SCAN with a whole hole, a 3×3×3 mesh in place of the four k-points changed the cross-section by 1% on average, and moved the edge and peaks by at most 0.1 eV, though a faint peak can come or go. No larger cell was tried, and no second code has repeated a spectrum. Six measured peaks of crystalline β-Ga₂O₃, In₂O₃ and Mg(OH)₂ were compared with our nearest ones. On the scale that we had fixed beforehand, from the highest peaks of ZnO and MgO, r²SCAN's with a whole hole were 1.0 eV off on average, or 30% of the peaks' spacing, which misses our bar of 15%. That matched different peaks of MgO, so after seeing the spectra we set the scale here on ZnO alone. On it the miss is 0.5 eV (15%) with a whole hole in either functional, which is no fresh test. Half a hole does as well on the oxides, but gives no separate first peak in the hydroxide. The heights weren't checked, and we found no measured spectrum of a film like these or of a defect."], "members": [{"r²SCAN, half a hole": 531.94, "LAK, whole hole": 532.07}, {"member": "cell 1, site 73, O 97 (InGaZn2)", "r²SCAN, whole hole": 532.26, "r²SCAN, half a hole": 532.08, "LAK, whole hole": 532.21}, {"member": "cell 1, site 81, O 116 (GaZn3)", "r²SCAN, whole hole": 532.63, "r²SCAN, half a hole": 532.62, "LAK, whole hole": 532.55}, {"note": "Its form leaves a lasting rearrangement of the film."}, {"r²SCAN, whole hole": 532.62, "r²SCAN, half a hole": 532.63, "LAK, whole hole": 532.6}, {"note": "Its form relaxes to another structure in HSE06.", "r²SCAN, whole hole": 531.98, "r²SCAN, half a hole": 531.75, "LAK, whole hole": 531.92}, {"note": "Its form is shallow in r²SCAN, and may ionise in a larger cell. Its form leaves a lasting rearrangement of the film.", "LAK, whole hole": 531.64}, {"member": "cell 3, site 87, O 86 (In2GaZn)", "r²SCAN, whole hole": 531.94, "r²SCAN, half a hole": 531.75, "LAK, whole hole": 531.85}, {"member": "cell 4, site 107, O 111 (In2Zn)", "r²SCAN, whole hole": 530.8, "r²SCAN, half a hole": 530.56, "LAK, whole hole": 530.74}, {"member": "cell 4, site 136, O 105 (InGaZn)", "r²SCAN, whole hole": 532.09, "r²SCAN, half a hole": 531.95}, {"member": "cell 4, site 83, O 78 (InGaZn)", "r²SCAN, whole hole": 531.52, "r²SCAN, half a hole": 531.34, "LAK, whole hole": 531.47}, {"r²SCAN, whole hole": 531.9, "LAK, whole hole": 531.8}, {"member": "cell 5, site 118, O 145 (In2GaZn)", "r²SCAN, half a hole": 531.04, "LAK, whole hole": 531.26}, {"r²SCAN, whole hole": 531.64, "LAK, whole hole": 531.53}, {"member": "cell 5, site 79, O 125 (InGaZn2)", "note": "Its form leaves a lasting rearrangement of the film.", "r²SCAN, whole hole": 531.51, "r²SCAN, half a hole": 531.31, "LAK, whole hole": 531.46}, {"member": "cell 5, site 81, O 91 (InGaZn2)", "r²SCAN, whole hole": 532.33, "r²SCAN, half a hole": 532.28, "LAK, whole hole": 532.3}, {"member": "cell 6, site 116, O 82 (Zn4)", "r²SCAN, whole hole": 531.91, "LAK, whole hole": 531.81}, {"note": "Its form leaves a lasting rearrangement of the film.", "r²SCAN, whole hole": 532.37, "r²SCAN, half a hole": 532.3, "LAK, whole hole": 532.26}, {"member": "cell 7, site 108, O 90 (Ga2Zn)", "note": "Its form leaves a lasting rearrangement of the film.", "r²SCAN, whole hole": 532.08, "r²SCAN, half a hole": 531.88, "LAK, whole hole": 531.97}, {"member": "cell 7, site 125, O 74 (Ga2Zn)", "r²SCAN, whole hole": 532.17, "r²SCAN, half a hole": 532.36, "LAK, whole hole": 532.12}, {"member": "cell 7, site 139, O 78 (GaZn3)", "r²SCAN, whole hole": 532.07, "r²SCAN, half a hole": 531.9, "LAK, whole hole": 531.93}, {"member": "cell 7, site 89, O 151 (Ga2Zn)", "r²SCAN, half a hole": 532.2, "LAK, whole hole": 532.05}, {"LAK, whole hole": 531.56}, {"member": "cell 8, site 79, O 93 (Ga2Zn)", "note": "Its form leaves a lasting rearrangement of the film."}]}, {"quantity": "the mean energy of the most changed O within 4 Å at charge 0, in eV", "methods_and_checks": ["Plane-wave PAW DFT in VASP 6.6.1, with the potentials In_d, Ga_d_GW, Zn, O and H, at 450 eV, in a periodic amorphous cell of about 72 metal atoms, made self-consistent at the one k-point (¼, ¼, ¼). Each run begins with a rough one in PBEsol, which in a charged cell gives a BRMIX warning, as it starts from neutral atoms. Every run is a single point at a structure that r²SCAN relaxed in our DFT code, in a cell that a learned potential had quenched. A defect's structure is a minimum from a search about one site. It needn't be the lowest there, nor its charge the stable one. The cell has one defect for about 100 O, and a uniform background cancels any charge. Its O are matched to the perfect film's by the least movement, which also names any vacant site, and a distance from the defect is from the nearest of that site and its H. The O K edge is the absorption of X-rays by one O's 1s electron, in the dipole approximation, as the mean of three polarisations. The cell is made self-consistent, without spin, with a whole 1s electron or half of one taken from that O and from the cell, in the meta-GGA r²SCAN or LAK. With that density held, the empty levels are found at four special k-points. A line's energy is its level, plus the cost in total energy of the whole hole in the same functional, plus one constant for each method, which puts crystalline ZnO's highest peak at 537.6 eV, the median of seven published spectra, which span 1.1 eV. Lines are Gaussians, 1 eV wide at half height, and there are no vibrations or excitations of a second electron. Everything is for 528 to 548 eV. The edge is where the cross-section first reaches 0.25 Mb, the mean energy is weighted by it, and a peak is a maximum that stands out by 3% of the highest. An initial-state shift is the depth of r²SCAN's 1s level with no hole, less the mean in the perfect cell. For that, the levels of the half of the atoms that lie furthest from the defect are aligned with the perfect cell's. The O is the hydroxyl's, or at a vacancy the one within 4 Å whose level the vacancy changes most, up or down. It's compared with the O at the same site of the perfect film. A film's spectrum would be the mean over all its O. In, Ga and Zn count as bonded to O within 2.65, 2.35 and 2.5 Å, and to H within 2.45, 2.2 and 2.25, and H to O within 1.3. At three sites in r²SCAN with a whole hole, a 3×3×3 mesh in place of the four k-points changed the cross-section by 1% on average, and moved the edge and peaks by at most 0.1 eV, though a faint peak can come or go. No larger cell was tried, and no second code has repeated a spectrum. Six measured peaks of crystalline β-Ga₂O₃, In₂O₃ and Mg(OH)₂ were compared with our nearest ones. On the scale that we had fixed beforehand, from the highest peaks of ZnO and MgO, r²SCAN's with a whole hole were 1.0 eV off on average, or 30% of the peaks' spacing, which misses our bar of 15%. That matched different peaks of MgO, so after seeing the spectra we set the scale here on ZnO alone. On it the miss is 0.5 eV (15%) with a whole hole in either functional, which is no fresh test. Half a hole does as well on the oxides, but gives no separate first peak in the hydroxide. The heights weren't checked, and we found no measured spectrum of a film like these or of a defect."], "members": [{"r²SCAN, half a hole": 538.76, "LAK, whole hole": 538.53}, {"member": "cell 1, site 73, O 97 (InGaZn2)", "r²SCAN, whole hole": 538.5, "r²SCAN, half a hole": 538.83, "LAK, whole hole": 538.49}, {"member": "cell 1, site 81, O 116 (GaZn3)", "r²SCAN, whole hole": 538.51, "LAK, whole hole": 538.45}, {"note": "Its form leaves a lasting rearrangement of the film.", "r²SCAN, whole hole": 538.74, "r²SCAN, half a hole": 538.99, "LAK, whole hole": 538.7}, {"r²SCAN, whole hole": 538.24, "LAK, whole hole": 538.19}, {"note": "Its form relaxes to another structure in HSE06.", "r²SCAN, whole hole": 538.65, "LAK, whole hole": 538.59}, {"note": "Its form is shallow in r²SCAN, and may ionise in a larger cell. Its form leaves a lasting rearrangement of the film.", "r²SCAN, whole hole": 538.21, "r²SCAN, half a hole": 538.35}, {"member": "cell 3, site 87, O 86 (In2GaZn)", "r²SCAN, half a hole": 538.42, "LAK, whole hole": 538.28}, {"member": "cell 4, site 107, O 111 (In2Zn)", "r²SCAN, whole hole": 538.2, "r²SCAN, half a hole": 538.2, "LAK, whole hole": 538.16}, {"member": "cell 4, site 136, O 105 (InGaZn)", "r²SCAN, whole hole": 538.5, "LAK, whole hole": 538.46}, {"member": "cell 4, site 83, O 78 (InGaZn)", "r²SCAN, whole hole": 538.45, "r²SCAN, half a hole": 538.72, "LAK, whole hole": 538.39}, {"r²SCAN, whole hole": 538.48, "LAK, whole hole": 538.42}, {"member": "cell 5, site 118, O 145 (In2GaZn)", "r²SCAN, whole hole": 538.64, "r²SCAN, half a hole": 538.75}, {"LAK, whole hole": 538.63}, {"member": "cell 5, site 79, O 125 (InGaZn2)", "note": "Its form leaves a lasting rearrangement of the film.", "r²SCAN, whole hole": 538.33, "r²SCAN, half a hole": 538.37, "LAK, whole hole": 538.31}, {"member": "cell 5, site 81, O 91 (InGaZn2)", "r²SCAN, whole hole": 537.92, "r²SCAN, half a hole": 538.18, "LAK, whole hole": 537.89}, {"member": "cell 6, site 116, O 82 (Zn4)", "r²SCAN, whole hole": 538.41, "r²SCAN, half a hole": 538.53}, {"r²SCAN, whole hole": 538.93, "r²SCAN, half a hole": 539.03}, {"LAK, whole hole": 538.5}, {"note": "Its form leaves a lasting rearrangement of the film.", "r²SCAN, whole hole": 538.2, "r²SCAN, half a hole": 538.4}, {"member": "cell 7, site 108, O 90 (Ga2Zn)", "note": "Its form leaves a lasting rearrangement of the film.", "r²SCAN, whole hole": 538.63, "r²SCAN, half a hole": 538.95, "LAK, whole hole": 538.56}, {"member": "cell 7, site 125, O 74 (Ga2Zn)", "r²SCAN, whole hole": 538.54, "r²SCAN, half a hole": 538.9, "LAK, whole hole": 538.49}, {"member": "cell 7, site 139, O 78 (GaZn3)", "r²SCAN, half a hole": 538.99, "LAK, whole hole": 538.6}, {"member": "cell 7, site 89, O 151 (Ga2Zn)", "r²SCAN, half a hole": 539.14, "LAK, whole hole": 538.78}, {"r²SCAN, whole hole": 538.39, "r²SCAN, half a hole": 538.54, "LAK, whole hole": 538.38}, {"r²SCAN, whole hole": 538.79, "r²SCAN, half a hole": 539.08, "LAK, whole hole": 538.76}, {"r²SCAN, half a hole": 538.78, "LAK, whole hole": 538.5}, {"member": "cell 8, site 79, O 93 (Ga2Zn)", "note": "Its form leaves a lasting rearrangement of the film.", "r²SCAN, whole hole": 538.95, "r²SCAN, half a hole": 539.39, "LAK, whole hole": 538.92}]}, {"quantity": "the change from the perfect film in the edge of the most changed O within 4 Å at charge 0, in eV", "methods_and_checks": ["Plane-wave PAW DFT in VASP 6.6.1, with the potentials In_d, Ga_d_GW, Zn, O and H, at 450 eV, in a periodic amorphous cell of about 72 metal atoms, made self-consistent at the one k-point (¼, ¼, ¼). Each run begins with a rough one in PBEsol, which in a charged cell gives a BRMIX warning, as it starts from neutral atoms. Every run is a single point at a structure that r²SCAN relaxed in our DFT code, in a cell that a learned potential had quenched. A defect's structure is a minimum from a search about one site. It needn't be the lowest there, nor its charge the stable one. The cell has one defect for about 100 O, and a uniform background cancels any charge. Its O are matched to the perfect film's by the least movement, which also names any vacant site, and a distance from the defect is from the nearest of that site and its H. The O K edge is the absorption of X-rays by one O's 1s electron, in the dipole approximation, as the mean of three polarisations. The cell is made self-consistent, without spin, with a whole 1s electron or half of one taken from that O and from the cell, in the meta-GGA r²SCAN or LAK. With that density held, the empty levels are found at four special k-points. A line's energy is its level, plus the cost in total energy of the whole hole in the same functional, plus one constant for each method, which puts crystalline ZnO's highest peak at 537.6 eV, the median of seven published spectra, which span 1.1 eV. Lines are Gaussians, 1 eV wide at half height, and there are no vibrations or excitations of a second electron. Everything is for 528 to 548 eV. The edge is where the cross-section first reaches 0.25 Mb, the mean energy is weighted by it, and a peak is a maximum that stands out by 3% of the highest. An initial-state shift is the depth of r²SCAN's 1s level with no hole, less the mean in the perfect cell. For that, the levels of the half of the atoms that lie furthest from the defect are aligned with the perfect cell's. The O is the hydroxyl's, or at a vacancy the one within 4 Å whose level the vacancy changes most, up or down. It's compared with the O at the same site of the perfect film. A film's spectrum would be the mean over all its O. In, Ga and Zn count as bonded to O within 2.65, 2.35 and 2.5 Å, and to H within 2.45, 2.2 and 2.25, and H to O within 1.3. At three sites in r²SCAN with a whole hole, a 3×3×3 mesh in place of the four k-points changed the cross-section by 1% on average, and moved the edge and peaks by at most 0.1 eV, though a faint peak can come or go. No larger cell was tried, and no second code has repeated a spectrum. Six measured peaks of crystalline β-Ga₂O₃, In₂O₃ and Mg(OH)₂ were compared with our nearest ones. On the scale that we had fixed beforehand, from the highest peaks of ZnO and MgO, r²SCAN's with a whole hole were 1.0 eV off on average, or 30% of the peaks' spacing, which misses our bar of 15%. That matched different peaks of MgO, so after seeing the spectra we set the scale here on ZnO alone. On it the miss is 0.5 eV (15%) with a whole hole in either functional, which is no fresh test. Half a hole does as well on the oxides, but gives no separate first peak in the hydroxide. The heights weren't checked, and we found no measured spectrum of a film like these or of a defect."], "members": [{"r²SCAN, whole hole": 0.04, "r²SCAN, half a hole": -0.03, "LAK, whole hole": 0.01}, {"r²SCAN, whole hole": 0.46, "r²SCAN, half a hole": 0.4, "LAK, whole hole": 0.46}, {"member": "cell 1, site 73, O 97 (InGaZn2)", "r²SCAN, whole hole": 0.4, "r²SCAN, half a hole": 0.4}, {"member": "cell 1, site 81, O 116 (GaZn3)", "r²SCAN, half a hole": 0.05}, {"r²SCAN, whole hole": -0.74, "r²SCAN, half a hole": -0.91, "LAK, whole hole": -0.78}, {"note": "Its form leaves a lasting rearrangement of the film.", "LAK, whole hole": -0.36}, {"r²SCAN, whole hole": 0.08, "LAK, whole hole": 0.16}, {"r²SCAN, whole hole": -0.12, "r²SCAN, half a hole": -0.18, "LAK, whole hole": -0.1}, {"note": "Its form relaxes to another structure in HSE06.", "r²SCAN, whole hole": -0.02, "r²SCAN, half a hole": 0.03, "LAK, whole hole": -0.04}, {"r²SCAN, half a hole": -0.03}, {"note": "Its form is shallow in r²SCAN, and may ionise in a larger cell. Its form leaves a lasting rearrangement of the film.", "r²SCAN, half a hole": -0.64}, {"member": "cell 3, site 87, O 86 (In2GaZn)", "r²SCAN, half a hole": 0.05, "LAK, whole hole": 0.12}, {"member": "cell 4, site 107, O 111 (In2Zn)", "r²SCAN, whole hole": -0.69, "r²SCAN, half a hole": -0.76, "LAK, whole hole": -0.7}, {"member": "cell 4, site 136, O 105 (InGaZn)", "r²SCAN, whole hole": 0.8}, {"member": "cell 4, site 83, O 78 (InGaZn)", "r²SCAN, whole hole": -0.69, "r²SCAN, half a hole": -0.8}, {"r²SCAN, whole hole": -0.39, "r²SCAN, half a hole": -0.48, "LAK, whole hole": -0.41}, {"member": "cell 5, site 118, O 145 (In2GaZn)", "r²SCAN, whole hole": -0.06, "LAK, whole hole": -0.1}, {"r²SCAN, whole hole": -0.59, "r²SCAN, half a hole": -0.72, "LAK, whole hole": -0.63}, {"member": "cell 5, site 79, O 125 (InGaZn2)", "note": "Its form leaves a lasting rearrangement of the film.", "r²SCAN, whole hole": -0.4, "r²SCAN, half a hole": -0.49, "LAK, whole hole": -0.42}, {"member": "cell 5, site 81, O 91 (InGaZn2)", "r²SCAN, whole hole": 0.0, "r²SCAN, half a hole": 0.03, "LAK, whole hole": 0.04}, {"member": "cell 6, site 116, O 82 (Zn4)", "r²SCAN, whole hole": -0.01, "r²SCAN, half a hole": -0.04, "LAK, whole hole": -0.01}, {"r²SCAN, whole hole": -0.04, "r²SCAN, half a hole": -0.14, "LAK, whole hole": -0.06}, {"r²SCAN, whole hole": -0.3, "r²SCAN, half a hole": -0.34, "LAK, whole hole": -0.32}, {"note": "Its form leaves a lasting rearrangement of the film.", "r²SCAN, half a hole": -0.18}, {"member": "cell 7, site 108, O 90 (Ga2Zn)", "note": "Its form leaves a lasting rearrangement of the film.", "r²SCAN, whole hole": -0.46, "r²SCAN, half a hole": -0.62, "LAK, whole hole": -0.43}, {"member": "cell 7, site 125, O 74 (Ga2Zn)", "r²SCAN, whole hole": 0.43, "r²SCAN, half a hole": 0.39, "LAK, whole hole": 0.39}, {"member": "cell 7, site 139, O 78 (GaZn3)", "r²SCAN, half a hole": -0.43}, {"member": "cell 7, site 89, O 151 (Ga2Zn)", "r²SCAN, whole hole": -0.44, "r²SCAN, half a hole": -0.62, "LAK, whole hole": -0.4}, {"r²SCAN, whole hole": -0.63, "r²SCAN, half a hole": -0.88, "LAK, whole hole": -0.62}, {"r²SCAN, half a hole": -0.1, "LAK, whole hole": -0.1}, {"r²SCAN, half a hole": -0.32}, {"member": "cell 8, site 79, O 93 (Ga2Zn)", "note": "Its form leaves a lasting rearrangement of the film.", "r²SCAN, whole hole": -0.08, "r²SCAN, half a hole": -0.17, "LAK, whole hole": -0.05}]}, {"quantity": "the change from the perfect film in the mean energy of the most changed O within 4 Å at charge 0, in eV", "methods_and_checks": ["Plane-wave PAW DFT in VASP 6.6.1, with the potentials In_d, Ga_d_GW, Zn, O and H, at 450 eV, in a periodic amorphous cell of about 72 metal atoms, made self-consistent at the one k-point (¼, ¼, ¼). Each run begins with a rough one in PBEsol, which in a charged cell gives a BRMIX warning, as it starts from neutral atoms. Every run is a single point at a structure that r²SCAN relaxed in our DFT code, in a cell that a learned potential had quenched. A defect's structure is a minimum from a search about one site. It needn't be the lowest there, nor its charge the stable one. The cell has one defect for about 100 O, and a uniform background cancels any charge. Its O are matched to the perfect film's by the least movement, which also names any vacant site, and a distance from the defect is from the nearest of that site and its H. The O K edge is the absorption of X-rays by one O's 1s electron, in the dipole approximation, as the mean of three polarisations. The cell is made self-consistent, without spin, with a whole 1s electron or half of one taken from that O and from the cell, in the meta-GGA r²SCAN or LAK. With that density held, the empty levels are found at four special k-points. A line's energy is its level, plus the cost in total energy of the whole hole in the same functional, plus one constant for each method, which puts crystalline ZnO's highest peak at 537.6 eV, the median of seven published spectra, which span 1.1 eV. Lines are Gaussians, 1 eV wide at half height, and there are no vibrations or excitations of a second electron. Everything is for 528 to 548 eV. The edge is where the cross-section first reaches 0.25 Mb, the mean energy is weighted by it, and a peak is a maximum that stands out by 3% of the highest. An initial-state shift is the depth of r²SCAN's 1s level with no hole, less the mean in the perfect cell. For that, the levels of the half of the atoms that lie furthest from the defect are aligned with the perfect cell's. The O is the hydroxyl's, or at a vacancy the one within 4 Å whose level the vacancy changes most, up or down. It's compared with the O at the same site of the perfect film. A film's spectrum would be the mean over all its O. In, Ga and Zn count as bonded to O within 2.65, 2.35 and 2.5 Å, and to H within 2.45, 2.2 and 2.25, and H to O within 1.3. At three sites in r²SCAN with a whole hole, a 3×3×3 mesh in place of the four k-points changed the cross-section by 1% on average, and moved the edge and peaks by at most 0.1 eV, though a faint peak can come or go. No larger cell was tried, and no second code has repeated a spectrum. Six measured peaks of crystalline β-Ga₂O₃, In₂O₃ and Mg(OH)₂ were compared with our nearest ones. On the scale that we had fixed beforehand, from the highest peaks of ZnO and MgO, r²SCAN's with a whole hole were 1.0 eV off on average, or 30% of the peaks' spacing, which misses our bar of 15%. That matched different peaks of MgO, so after seeing the spectra we set the scale here on ZnO alone. On it the miss is 0.5 eV (15%) with a whole hole in either functional, which is no fresh test. Half a hole does as well on the oxides, but gives no separate first peak in the hydroxide. The heights weren't checked, and we found no measured spectrum of a film like these or of a defect."], "members": [{"r²SCAN, whole hole": -0.01, "r²SCAN, half a hole": -0.07, "LAK, whole hole": -0.03}, {"r²SCAN, whole hole": -0.38, "r²SCAN, half a hole": -0.4, "LAK, whole hole": -0.37}, {"member": "cell 1, site 73, O 97 (InGaZn2)", "r²SCAN, whole hole": -0.04, "r²SCAN, half a hole": -0.05, "LAK, whole hole": -0.03}, {"member": "cell 1, site 81, O 116 (GaZn3)", "r²SCAN, whole hole": -0.08, "r²SCAN, half a hole": -0.13, "LAK, whole hole": -0.08}, {"r²SCAN, whole hole": 0.03, "r²SCAN, half a hole": -0.06, "LAK, whole hole": 0.03}, {"note": "Its form leaves a lasting rearrangement of the film.", "r²SCAN, whole hole": -0.26}, {"r²SCAN, whole hole": 0.03, "r²SCAN, half a hole": 0.02, "LAK, whole hole": 0.05}, {"r²SCAN, whole hole": -0.24, "r²SCAN, half a hole": -0.34}, {"note": "Its form relaxes to another structure in HSE06.", "r²SCAN, whole hole": 0.13, "r²SCAN, half a hole": 0.05, "LAK, whole hole": 0.13}, {"note": "Its form is shallow in r²SCAN, and may ionise in a larger cell. Its form leaves a lasting rearrangement of the film.", "r²SCAN, whole hole": 0.01, "r²SCAN, half a hole": -0.1, "LAK, whole hole": 0.02}, {"member": "cell 3, site 87, O 86 (In2GaZn)", "r²SCAN, whole hole": -0.2, "r²SCAN, half a hole": -0.27}, {"member": "cell 4, site 107, O 111 (In2Zn)", "r²SCAN, whole hole": 0.09, "r²SCAN, half a hole": -0.07, "LAK, whole hole": 0.09}, {"member": "cell 4, site 136, O 105 (InGaZn)", "r²SCAN, whole hole": 0.01, "r²SCAN, half a hole": 0.03, "LAK, whole hole": 0.01}, {"member": "cell 4, site 83, O 78 (InGaZn)", "r²SCAN, whole hole": 0.08, "r²SCAN, half a hole": 0.02, "LAK, whole hole": 0.07}, {"r²SCAN, whole hole": 0.05, "r²SCAN, half a hole": -0.03, "LAK, whole hole": 0.05}, {"member": "cell 5, site 118, O 145 (In2GaZn)", "r²SCAN, whole hole": 0.13, "r²SCAN, half a hole": -0.04, "LAK, whole hole": 0.1}, {"r²SCAN, whole hole": 0.09, "r²SCAN, half a hole": -0.04, "LAK, whole hole": 0.09}, {"member": "cell 5, site 79, O 125 (InGaZn2)", "note": "Its form leaves a lasting rearrangement of the film.", "r²SCAN, whole hole": -0.27, "r²SCAN, half a hole": -0.48, "LAK, whole hole": -0.26}, {"member": "cell 5, site 81, O 91 (InGaZn2)", "LAK, whole hole": -0.27}, {"member": "cell 6, site 116, O 82 (Zn4)", "r²SCAN, half a hole": -0.41, "LAK, whole hole": -0.34}, {"r²SCAN, whole hole": 0.05, "r²SCAN, half a hole": -0.09, "LAK, whole hole": 0.04}, {"r²SCAN, whole hole": 0.27, "r²SCAN, half a hole": 0.24, "LAK, whole hole": 0.27}, {"note": "Its form leaves a lasting rearrangement of the film.", "r²SCAN, whole hole": -0.26, "r²SCAN, half a hole": -0.41, "LAK, whole hole": -0.27}, {"member": "cell 7, site 108, O 90 (Ga2Zn)", "note": "Its form leaves a lasting rearrangement of the film.", "r²SCAN, whole hole": 0.06, "r²SCAN, half a hole": -0.08, "LAK, whole hole": 0.05}, {"member": "cell 7, site 125, O 74 (Ga2Zn)", "r²SCAN, whole hole": 0.2}, {"member": "cell 7, site 139, O 78 (GaZn3)", "r²SCAN, whole hole": -0.2, "r²SCAN, half a hole": -0.29, "LAK, whole hole": -0.2}, {"member": "cell 7, site 89, O 151 (Ga2Zn)", "r²SCAN, whole hole": 0.27, "r²SCAN, half a hole": 0.13, "LAK, whole hole": 0.26}, {"r²SCAN, whole hole": -0.2, "r²SCAN, half a hole": -0.27}, {"r²SCAN, whole hole": 0.37, "r²SCAN, half a hole": 0.4, "LAK, whole hole": 0.37}, {"r²SCAN, whole hole": -0.16, "r²SCAN, half a hole": -0.26}, {"member": "cell 8, site 79, O 93 (Ga2Zn)", "note": "Its form leaves a lasting rearrangement of the film.", "r²SCAN, whole hole": 0.37, "r²SCAN, half a hole": 0.37, "LAK, whole hole": 0.39}]}]}